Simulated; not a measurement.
{"material": "amorphous Si₄O₅N₂", "defect": "Sb in place of Si", "method": "These results are calculated by density functional theory, in the hybrid HSE06 unless a key names another functional. The film is modelled by 6 periodic cells, with no surface, which were chosen from 32 for a low energy, a wide gap and few dangling bonds. First learned NEP potentials quenched them from the melt at about 4 K/ps and a chosen density, with springs against gas molecules, and the learned PET-MAD-S 1.6 annealed those. r²SCAN then aged each by keeping whichever of over 100 local disturbances lowered it, and r²SCAN+rVV10 relaxed it to zero stress. Plain r²SCAN then relaxed its atoms once more. Each site is a random Si atom of a cell. The film only relaxes about the defect, and isn't melted or annealed with it, so an impurity that was there during growth may be bonded otherwise. Our plane-wave PAW DFT code relaxed each charge at fixed volume and spin, first in r²SCAN (500 eV) from distorted starts and from the neighbouring charges' structures, and then in HSE06 (450 eV) from the best of those, at the k-point (¼, ¼, ¼), with Γ too for the band edges. Spin–orbit coupling and zero-point motion are left out. Charged cells have Kumagai and Oba's correction, and vertical levels that of Gake et al., both in our own code, with the film's dielectric constants from perturbation theory in r²SCAN, at Γ in one to three of its cells.", "known_error": "In our tests, mostly on vacancies, H and main-group guests in oxides and nitrides, a site's thermodynamic level in HSE06 moved by 0.05 eV in VASP at the same structures (root mean square), by 0.2 in a cell four times as large, and by 0.2 with 60% more starts, which moved a mean of six sites by 0.1. Most hardly moved, and a few by 1 eV or more. Those starts moved HSE06's vertical levels by 0.4 eV, and formation energies in both HSE06 and r²SCAN by 0.2, apart from two sites in Si₃N₄. Where we compared them, HSE06's gaps of such cells lay from about 1.5 eV under measured ones (SiO₂ and AlN) to about 1 over (Nb₂O₅), so whether a level near an edge is in a real film's gap isn't settled.", "check_against_measurements": "We found no measured level of an identified defect in an amorphous nitride. In HSE06, eleven vertical levels in amorphous oxides were 0.9 eV from measured absorption, photoemission and detrapping energies (root mean square), which misses our bar of 0.6, though an absorption also has the attraction that these leave out. The error in a change was 1.2 eV, against 2.1 for predicting none. HSE06's thermodynamic levels in two silicate glasses failed against redox potentials in melts: under 80% of pairs were in order, and changes were worse than predicting none. A melt compensates each charge and these cells don't, and the errors follow the defect's charge, by about 1 eV for each unit.", "warnings": ["Some of these results are doubtful; see the notes after them."], "definitions": "A level is the Fermi level at which two relaxed charges are equal in energy, whatever barrier lies between them. A vertical level keeps the atoms of its first charge, and has no attraction between electron and hole. Each method's edges are its own highest filled and lowest empty levels of the same cell with nothing added. They can be tail states, and they and the film's own traps can lie on the miscoordinated atoms that a fast quench leaves. U is the level at which a charge gains an electron less that at which it loses one. It is given only at sites where every carrier is on or beside the defect, and the spin on the Sb changes in both steps with no bond between anions made or broken, so its mean needn't be the difference of the mean levels. A carrier counts as spread if under about half of it lies in a sphere of 15 atoms' volume. So small a cell can't hold a shallow, hydrogen-like state. A state with no unpaired electron is spin-restricted. Each method has its own state of each charge, which is the lowest that it found, except that one with a spread carrier has to be 0.7 eV lower to count, and one with a carrier trapped elsewhere 0.5 eV. Charges that weren't tried can be lower, as the film itself can trap further carriers. A bond is any contact within 0.45 Å of the covalent radii's sum that no third atom bridges at over 80°. Formation energies have the Fermi level at the method's own valence edge, and exchange atoms with rhombohedral Sb and Si. They leave out what the glass itself gained, where undoing the defect shows a gain. If the Sb held all the change, its formal valence would be the charge plus 4. An atom's spin or share is that in its Voronoi cell.", "charges_tried": ["+1", "0", "−1"], "site": "4 of 6", "place_angstrom": [7.95, 4.17, 11.35], "bonds_of_the_Si_that_was_there_in_r2scan": "O at 1.59, O at 1.62, N at 1.68, N at 1.73 Å", "the_host_cells_atoms_by_number_of_bonds_in_r2scan": {"N": {"3": 20}, "O": {"2": 50}, "Si": {"4": 40}}, "structure_before_relaxing_made_from_the_r2scan_host": {"lattice_angstrom": [[11.634, 0.081, 0.13], [0.072, 10.887, 0.218], [0.131, 0.229, 11.407]], "positions_angstrom": {"N1": [5.5, 7.4, 11.11], "N2": [5.78, 10.94, 4.86], "N3": [0.69, 7.97, 0.64], "N4": [2.12, 9.98, 9.23], "N5": [9.8, 7.62, 12.07], "N6": [10.91, 5.09, 2.33], "N7": [3.94, 0.5, 9.6], "N8": [4.57, 8.75, 9.26], "N9": [9.28, 4.69, 0.34], "N10": [4.95, 4.87, 10.03], "N11": [6.13, 4.45, 7.3], "N12": [11.59, 7.49, 3.46], "N13": [0.51, 0.34, 4.69], "N14": [11.84, 6.14, 11.01], "N15": [1.89, 5.86, 1.93], "N16": [-0.2, 3.01, 0.3], "N17": [7.74, 4.02, 9.64], "N18": [2.92, 6.78, 10.64], "N19": [6.68, 0.52, 10.71], "N20": [10.61, 3.16, 5.19], "O21": [3.92, 6.02, 3.93], "O22": [7.98, 4.08, 4.97], "O23": [8.92, 4.46, 7.3], "O24": [6.73, 4.95, 0.52], "O25": [9.63, 2.28, 8.35], "O26": [8.79, 9.92, 0.2], "O27": [10.57, 6.12, 5.68], "O28": [1.85, 9.17, 4.85], "O29": [2.54, 2.8, 7.56], "O30": [9.46, 2.97, 2.76], "O31": [3.2, 11.35, 3.69], "O32": [6.92, 0.56, 2.13], "O33": [2.06, 4.56, 9.42], "O34": [8.93, 7.74, 4.4], "O35": [6.54, 7.03, 8.44], "O36": [5.43, 2.13, 3.46], "O37": [8.08, 1.61, 4.38], "O38": [3.67, 5.8, 7.96], "O39": [4.35, 5.2, 1.32], "O40": [0.36, 2.37, 2.86], "O41": [11.3, 8.68, 9.73], "O42": [5.16, 6.63, 6.15], "O43": [5.59, 2.44, 9.02], "O44": [0.9, 9.08, 7.18], "O45": [1.57, 0.88, 11.17], "O46": [10.46, 4.46, 9.43], "O47": [3.73, 4.32, 5.83], "O48": [0.88, 5.04, 4.41], "O49": [5.04, 1.81, 0.3], "O50": [1.63, 2.74, 5.1], "O51": [3.3, 9.46, 11.58], "O52": [7.85, 8.63, 2.26], "O53": [4.09, 7.69, 2.33], "O54": [0.49, 4.34, 7.08], "O55": [3.92, 1.74, 5.64], "O56": [10.64, 1.11, 10.55], "O57": [4.25, 10.2, 7.05], "O58": [8.82, 10.91, 9.17], "O59": [4.41, 8.71, 4.84], "O60": [7.68, 6.39, 6.2], "O61": [1.29, 9.88, 2.48], "O62": [11.31, 11.01, 8.44], "O63": [7.36, 8.97, 9.81], "O64": [6.49, 8.84, 6.5], "O65": [10.79, 8.93, 5.56], "O66": [0.68, 2.49, 9.22], "O67": [7.64, 2.49, 0.63], "O68": [10.43, 9.51, 2.14], "O69": [8.31, 6.04, 2.57], "O70": [6.32, 7.25, 3.83], "Si71": [6.58, 1.28, 0.72], "Si72": [6.5, 7.27, 6.83], "Si73": [11.42, 4.7, 5.72], "Si74": [4.72, 7.48, 3.86], "Si75": [5.26, 1.36, 10.18], "Si76": [3.51, 6.12, 2.35], "Si77": [9.15, 8.89, 1.35], "Si78": [1.83, 10.48, 3.87], "Si79": [2.94, 2.93, 6.01], "Si80": [4.4, 1.12, 4.25], "Si81": [6.09, 8.05, 9.62], "Si82": [3.78, 10.1, 8.61], "Si83": [0.57, 9.61, 8.66], "Si84": [5.26, 9.67, 5.84], "Si85": [7.92, 10.36, 10.37], "Si86": [3.96, 8.17, 10.79], "Si87": [9.54, 5.86, 1.53], "Si88": [7.63, 4.78, 6.4], "Si89": [11.87, 8.76, 2.27], "Si90": [5.44, 5.73, 11.47], "Si91": [0.53, 9.64, 5.71], "Si92": [7.81, 7.39, 3.3], "Si93": [6.11, 3.98, 9.0], "Si94": [10.92, 4.71, 10.96], "Si95": [0.54, 5.82, 3.02], "Si96": [-0.7, 3.27, 1.98], "Si97": [10.08, 0.9, 9.03], "Si98": [10.47, 7.53, 4.8], "Si99": [3.39, 5.48, 9.53], "Si100": [2.67, 10.72, 10.69], "Si101": [0.36, 1.9, 10.71], "Si102": [11.21, 7.77, 11.09], "Si103": [0.3, 2.05, 4.48], "Si104": [6.72, 1.08, 3.67], "Si105": [1.36, 3.61, 8.29], "Si106": [9.04, 2.97, 4.35], "Si107": [9.17, 3.78, 8.72], "Si108": [1.47, 6.44, 0.34], "Si109": [4.63, 5.24, 6.79], "Sb110": [7.95, 4.17, 11.35]}}, "gap_in_hse06_ev": 5.61, "gap_in_r2scan_ev": 4.63, "levels": [{"charges": "+1/0", "above_valence_edge_in_hse06_ev": 2.27, "below_conduction_edge_in_hse06_ev": 3.33, "above_valence_edge_in_r2scan_ev": 1.45}, {"charges": "0/−1", "above_valence_edge_in_hse06_ev": 2.63, "below_conduction_edge_in_hse06_ev": 2.98, "above_valence_edge_in_r2scan_ev": 1.95}], "vertical_levels": [{"from_charge": "+1", "to_charge": "0", "above_valence_edge_in_hse06_ev": 4.46, "below_conduction_edge_in_hse06_ev": 1.14}, {"from_charge": "0", "to_charge": "+1", "above_valence_edge_in_hse06_ev": 0.48, "below_conduction_edge_in_hse06_ev": 5.13}, {"from_charge": "0", "to_charge": "−1", "above_valence_edge_in_hse06_ev": 4.04, "below_conduction_edge_in_hse06_ev": 1.57}, {"from_charge": "−1", "to_charge": "0", "above_valence_edge_in_hse06_ev": 1.26, "below_conduction_edge_in_hse06_ev": 4.35}], "u_by_charge_in_hse06_ev": {"0": 0.35}, "states_in_hse06": [{"charge": "+1", "unpaired_electrons": 0, "lowest_of_the_charges_tried_at_fermi_levels": "below 2.27 eV", "formation_energy_in_r2scan_ev": 5.39, "correction_included_in_hse06_ev": 0.5, "bonds_of_the_added_Sb": "O at 1.83, O at 1.85, N at 1.87, N at 1.93 Å", "unpaired_electrons_tried_in_either_method": [0], "starts": {"HSE06": 1, "r²SCAN": 8}, "largest_force_ev_per_angstrom": 0.023, "relaxed_positions_of_atoms_that_moved_over_0.15_angstrom": {"N9": [9.41, 4.75, 0.4], "N17": [7.71, 3.91, 9.53], "N19": [6.59, 0.39, 10.72], "O24": [6.64, 5.03, 0.7], "O32": [6.76, 0.3, 2.2], "O67": [7.61, 2.18, 0.87], "Si71": [6.44, 1.02, 0.8], "Si87": [9.65, 5.93, 1.62], "Sb110": [7.96, 4.04, 11.44]}}, {"charge": "0", "unpaired_electrons": 1, "carriers": "on or beside the defect", "lowest_of_the_charges_tried_at_fermi_levels": "above 2.27 eV and below 2.63 eV", "formation_energy_in_r2scan_ev": 6.84, "bonds_of_the_added_Sb": "O at 1.91, O at 1.93, N at 1.97, N at 2.03 Å", "atoms_with_most_spin": [{"atom": "Sb110", "spin": 0.41}, {"atom": "O67", "spin": 0.17, "from_the_added_atom_angstrom": 1.9, "bonds": "Si at 1.62, Sb at 1.93 Å"}, {"atom": "N9", "spin": 0.16, "from_the_added_atom_angstrom": 2.0, "bonds": "Si at 1.67, Si at 1.69, Sb at 1.97 Å"}, {"atom": "N17", "spin": 0.14, "from_the_added_atom_angstrom": 2.0, "bonds": "Si at 1.72, Si at 1.73, Sb at 2.03 Å"}], "unpaired_electrons_tried_in_either_method": [1], "starts": {"HSE06": 1, "r²SCAN": 18}, "largest_force_ev_per_angstrom": 0.02, "relaxed_positions_of_atoms_that_moved_over_0.15_angstrom": {"N7": [3.9, 0.39, 9.47], "N9": [9.43, 4.77, 0.38], "N17": [7.72, 3.85, 9.51], "N19": [6.61, 0.68, 10.8], "O24": [6.9, 5.14, 0.38], "O25": [9.76, 2.3, 8.26], "O32": [6.65, 0.33, 2.21], "O43": [5.42, 2.47, 9.11], "O49": [4.53, 1.4, 0.35], "O57": [4.15, 10.09, 6.99], "O58": [8.73, 11.09, 9.25], "O63": [7.22, 9.18, 9.78], "O67": [6.6, 2.66, 1.21], "Si71": [6.08, 1.15, 0.92], "Si75": [5.11, 1.29, 10.17], "Si85": [7.84, 10.49, 10.44], "Sb110": [8.05, 3.77, 11.51]}}, {"charge": "−1", "unpaired_electrons": 0, "carriers": "on or beside the defect", "lowest_of_the_charges_tried_at_fermi_levels": "above 2.63 eV", "formation_energy_in_r2scan_ev": 8.8, "correction_included_in_hse06_ev": 0.19, "bonds_of_the_added_Sb": "N at 2.01, O at 2.04, O at 2.11, N at 2.14 Å", "unpaired_electrons_tried_in_either_method": [0, 2], "starts": {"HSE06": 1, "r²SCAN": 20}, "largest_force_ev_per_angstrom": 0.036, "relaxed_positions_of_atoms_that_moved_over_0.15_angstrom": {"N1": [5.4, 7.64, 11.02], "N8": [4.46, 8.82, 9.13], "N9": [9.4, 4.54, 0.57], "N19": [6.5, 0.16, 10.66], "O24": [7.02, 5.7, 0.13], "O26": [8.75, 9.72, 0.05], "O32": [6.93, 0.41, 2.16], "O35": [6.35, 7.0, 8.39], "O39": [4.55, 5.35, 1.27], "O49": [5.28, 1.73, 0.31], "O63": [7.38, 8.92, 9.48], "O67": [8.1, 1.73, 0.25], "Si71": [6.76, 0.94, 0.62], "Si81": [5.99, 8.13, 9.49], "Si85": [7.87, 10.23, 10.24], "Si86": [3.86, 8.26, 10.67], "Si90": [5.59, 6.0, 11.37], "Si107": [9.1, 3.79, 8.85], "Sb110": [7.68, 3.98, 11.89]}}], "notes_on_the_results": {"warnings": ["HSE06 often shares a hole between two O in silica, as at five of our six sites of Al there, where spin resonance finds it on one."]}}